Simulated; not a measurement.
{"series": "Ions by the loss of Cl from MCl2(OEt), in the gas", "what_changes": "the central atom, M", "about": "These values are gathered from the members' own records, and the series may have further members that aren't given here. A pair of members is compared in the methods that have both. The methods disagree on it if two put it in opposite orders, each by more than any stated margin, and it's otherwise too close to tell if one is within that margin. Signs are counted likewise. A percentage is null where the mean size is within the margin. Agreement between methods doesn't show that they're right.", "quantities": [{"quantity": "the threshold at 0 K of dissociative attachment, with the electron on what is lost, in eV", "methods_and_checks": ["A threshold is the least energy that an electron has to bring for the parts at rest, with no barrier or resonance calculated, and a negative one means that the step gives out energy. Single points in PySCF, in a triple-zeta basis with diffuse functions (quadruple zeta for CCSD(T)), on ωB97X-D3(BJ) structures, with a shared spin–orbit shift and, unless the value is vertical, zero-point energy. A member may never have been made. Each ion has the lowest form that any start reached. Other isomers weren't searched for, and may lie lower. Thresholds of attachment aren't checked against measurements."], "members": [{"member": "e⁻ + ScCl2(OEt) → ScCl(OEt) + Cl⁻", "ωB97M-V": 1.65, "PBE0-D3(BJ)": 1.67, "r²SCAN-D4": 1.72, "B2GP-PLYP-D3(BJ)": 1.76, "CCSD(T)": 1.79}, {"member": "e⁻ + YCl2(OEt) → YCl(OEt) + Cl⁻", "ωB97M-V": 1.78, "PBE0-D3(BJ)": 1.69, "r²SCAN-D4": 1.71, "B2GP-PLYP-D3(BJ)": 1.73, "CCSD(T)": 1.77}, {"member": "e⁻ + LaCl2(OEt) → LaCl(OEt) + Cl⁻", "ωB97M-V": 1.81, "PBE0-D3(BJ)": 1.69, "r²SCAN-D4": 1.68, "B2GP-PLYP-D3(BJ)": 1.73, "CCSD(T)": 1.74}, {"member": "e⁻ + TiCl2(OEt) → TiCl(OEt) + Cl⁻", "ωB97M-V": 1.11, "PBE0-D3(BJ)": 1.19, "r²SCAN-D4": 1.32, "B2GP-PLYP-D3(BJ)": 1.23, "CCSD(T)": 1.3}, {"member": "e⁻ + ZrCl2(OEt) → ZrCl(OEt) + Cl⁻", "note": "The singlet of ZrCl(OEt) lies too close to its triplet to be sure of its spin.", "ωB97M-V": 1.84, "PBE0-D3(BJ)": 1.81, "r²SCAN-D4": 1.82, "B2GP-PLYP-D3(BJ)": 1.91, "CCSD(T)": 1.9}, {"member": "e⁻ + HfCl2(OEt) → HfCl(OEt) + Cl⁻", "ωB97M-V": 1.44, "PBE0-D3(BJ)": 1.75, "r²SCAN-D4": 1.86, "B2GP-PLYP-D3(BJ)": 1.59, "CCSD(T)": 1.46}, {"member": "e⁻ + TaCl2(OEt) → TaCl(OEt) + Cl⁻", "note": "The methods disagree on the spin of TaCl(OEt): the quartet is lower in PBE0-D3(BJ) and r²SCAN-D4, by up to 0.14 eV. The relaxed TaCl(OEt) is taken as the doublet in every method. In ωB97M-V, TaCl2(OEt) is a mixture of spins (⟨S²⟩ is 0.25, against 0.00 for a pure singlet), and no energy is corrected for that. Its own record has more doubts.", "ωB97M-V": 1.13, "PBE0-D3(BJ)": 1.24, "r²SCAN-D4": 1.25, "B2GP-PLYP-D3(BJ)": 1.26, "CCSD(T)": 1.22}, {"member": "e⁻ + MoCl2(OEt) → MoCl(OEt) + Cl⁻", "ωB97M-V": 0.66, "PBE0-D3(BJ)": 0.7, "r²SCAN-D4": 0.72, "B2GP-PLYP-D3(BJ)": 0.76, "CCSD(T)": 0.68}, {"member": "e⁻ + BCl2(OEt) → BCl(OEt) + Cl⁻", "ωB97M-V": 1.65, "PBE0-D3(BJ)": 1.55, "r²SCAN-D4": 1.45, "B2GP-PLYP-D3(BJ)": 1.56, "CCSD(T)": 1.6}, {"member": "e⁻ + AlCl2(OEt) → AlCl(OEt) + Cl⁻", "ωB97M-V": 1.53, "PBE0-D3(BJ)": 1.38, "r²SCAN-D4": 1.38, "B2GP-PLYP-D3(BJ)": 1.46, "CCSD(T)": 1.52}, {"member": "e⁻ + InCl2(OEt) → InCl(OEt) + Cl⁻", "ωB97M-V": 0.16, "PBE0-D3(BJ)": 0.11, "r²SCAN-D4": 0.04, "B2GP-PLYP-D3(BJ)": 0.14, "CCSD(T)": 0.22}, {"member": "e⁻ + SiCl2(OEt) → SiCl(OEt) + Cl⁻", "ωB97M-V": -1.03, "PBE0-D3(BJ)": -0.67, "r²SCAN-D4": -0.57, "B2GP-PLYP-D3(BJ)": -0.83, "CCSD(T)": -0.9}, {"member": "e⁻ + GeCl2(OEt) → GeCl(OEt) + Cl⁻", "ωB97M-V": -1.79, "PBE0-D3(BJ)": -1.57, "r²SCAN-D4": -1.51, "B2GP-PLYP-D3(BJ)": -1.7, "CCSD(T)": -1.75}, {"member": "e⁻ + SnCl2(OEt) → SnCl(OEt) + Cl⁻", "ωB97M-V": -1.78, "PBE0-D3(BJ)": -1.63, "r²SCAN-D4": -1.56, "B2GP-PLYP-D3(BJ)": -1.81, "CCSD(T)": -1.8}, {"member": "e⁻ + PCl2(OEt) → PCl(OEt) + Cl⁻", "ωB97M-V": 0.05, "PBE0-D3(BJ)": 0.02, "r²SCAN-D4": -0.03, "B2GP-PLYP-D3(BJ)": -0.01, "CCSD(T)": 0.03}, {"member": "e⁻ + AsCl2(OEt) → AsCl(OEt) + Cl⁻", "ωB97M-V": -0.18, "PBE0-D3(BJ)": -0.12, "r²SCAN-D4": -0.15, "B2GP-PLYP-D3(BJ)": -0.15, "CCSD(T)": -0.13}, {"member": "e⁻ + SbCl2(OEt) → SbCl(OEt) + Cl⁻", "ωB97M-V": -0.04, "PBE0-D3(BJ)": 0.03, "r²SCAN-D4": 0.01, "B2GP-PLYP-D3(BJ)": 0.02, "CCSD(T)": 0.05}], "agreement": {"margin": 0.05, "all methods": {"on_each_member's_sign": {"agree": 14, "disagree": 0, "too_close_to_tell": 3}, "on_each_pair's_order": {"agree": 121, "disagree": 5, "too_close_to_tell": 10}}, "PBE0-D3(BJ) against ωB97M-V": {"on_each_member's_sign": {"agree": 15, "disagree": 0, "too_close_to_tell": 2}, "on_each_pair's_order": {"agree": 123, "disagree": 5, "too_close_to_tell": 8}, "mean_difference": 0.05, "mean_absolute_difference_as_percent_of_the_mean_size": 10.1, "mean_absolute_difference_in_changes_between_members_as_percent_of_their_mean_size": 12.1}, "r²SCAN-D4 against ωB97M-V": {"on_each_member's_sign": {"agree": 14, "disagree": 0, "too_close_to_tell": 3}, "on_each_pair's_order": {"agree": 121, "disagree": 5, "too_close_to_tell": 10}, "mean_difference": 0.0676, "mean_absolute_difference_as_percent_of_the_mean_size": 13.7, "mean_absolute_difference_in_changes_between_members_as_percent_of_their_mean_size": 16.3}, "B2GP-PLYP-D3(BJ) against ωB97M-V": {"on_each_member's_sign": {"agree": 15, "disagree": 0, "too_close_to_tell": 2}, "on_each_pair's_order": {"agree": 126, "disagree": 1, "too_close_to_tell": 9}, "mean_difference": 0.0388, "mean_absolute_difference_as_percent_of_the_mean_size": 7.4, "mean_absolute_difference_in_changes_between_members_as_percent_of_their_mean_size": 7.8}, "CCSD(T) against ωB97M-V": {"on_each_member's_sign": {"agree": 15, "disagree": 0, "too_close_to_tell": 2}, "on_each_pair's_order": {"agree": 128, "disagree": 0, "too_close_to_tell": 8}, "mean_difference": 0.0418, "mean_absolute_difference_as_percent_of_the_mean_size": 5.5, "mean_absolute_difference_in_changes_between_members_as_percent_of_their_mean_size": 5.9}}}, {"quantity": "the threshold at 0 K of dissociative ionisation, in eV", "methods_and_checks": ["A threshold is the least energy that an electron has to bring for the parts at rest, with no barrier or resonance calculated, and a negative one means that the step gives out energy. Single points in PySCF, in a triple-zeta basis with diffuse functions (quadruple zeta for CCSD(T)), on ωB97X-D3(BJ) structures, with a shared spin–orbit shift and, unless the value is vertical, zero-point energy. A member may never have been made. Each ion has the lowest form that any start reached. Other isomers weren't searched for, and may lie lower. The check that follows covers only the members that are marked as within it. On 16 measured thresholds of dissociative ionisation (of halomethanes, three hydrides and three carbonyls), ωB97M-V is off by a mean of 0.25 eV (2.1%), which passes the limit of 3% that was set beforehand, as do its trends."], "members": [{"member": "e⁻ + ScCl2(OEt) → ScCl(OEt)⁺ + Cl + 2 e⁻", "ωB97M-V": 11.52, "PBE0-D3(BJ)": 11.45, "r²SCAN-D4": 11.44, "B2GP-PLYP-D3(BJ)": 11.55, "CCSD(T)": 11.61}, {"member": "e⁻ + YCl2(OEt) → YCl(OEt)⁺ + Cl + 2 e⁻", "ωB97M-V": 11.24, "PBE0-D3(BJ)": 11.12, "r²SCAN-D4": 11.15, "B2GP-PLYP-D3(BJ)": 11.18, "CCSD(T)": 11.26}, {"member": "e⁻ + LaCl2(OEt) → LaCl(OEt)⁺ + Cl + 2 e⁻", "ωB97M-V": 10.58, "PBE0-D3(BJ)": 10.49, "r²SCAN-D4": 10.51, "B2GP-PLYP-D3(BJ)": 10.53, "CCSD(T)": 10.52}, {"member": "e⁻ + TiCl2(OEt) → TiCl(OEt)⁺ + Cl + 2 e⁻", "ωB97M-V": 11.75, "PBE0-D3(BJ)": 11.74, "r²SCAN-D4": 11.83, "B2GP-PLYP-D3(BJ)": 11.75, "CCSD(T)": 11.91}, {"member": "e⁻ + ZrCl2(OEt) → ZrCl(OEt)⁺ + Cl + 2 e⁻", "ωB97M-V": 11.74, "PBE0-D3(BJ)": 11.68, "r²SCAN-D4": 11.71, "B2GP-PLYP-D3(BJ)": 11.74, "CCSD(T)": 11.78}, {"member": "e⁻ + HfCl2(OEt) → HfCl(OEt)⁺ + Cl + 2 e⁻", "ωB97M-V": 11.91, "PBE0-D3(BJ)": 11.82, "r²SCAN-D4": 11.94, "B2GP-PLYP-D3(BJ)": 11.83, "CCSD(T)": 11.91}, {"member": "e⁻ + TaCl2(OEt) → TaCl(OEt)⁺ + Cl + 2 e⁻", "note": "In ωB97M-V, TaCl2(OEt) is a mixture of spins (⟨S²⟩ is 0.25, against 0.00 for a pure singlet), and no energy is corrected for that. The singlet of TaCl(OEt)⁺ lies too close to its triplet to be sure of its spin.", "ωB97M-V": 11.92, "PBE0-D3(BJ)": 11.71, "r²SCAN-D4": 11.79, "B2GP-PLYP-D3(BJ)": 11.78, "CCSD(T)": 11.91}, {"member": "e⁻ + MoCl2(OEt) → MoCl(OEt)⁺ + Cl + 2 e⁻", "ωB97M-V": 11.58, "PBE0-D3(BJ)": 11.51, "r²SCAN-D4": 11.48, "B2GP-PLYP-D3(BJ)": 11.44, "CCSD(T)": 11.45}, {"member": "e⁻ + BCl2(OEt) → BCl(OEt)⁺ + Cl + 2 e⁻", "ωB97M-V": 11.51, "PBE0-D3(BJ)": 11.57, "r²SCAN-D4": 11.57, "B2GP-PLYP-D3(BJ)": 11.41, "CCSD(T)": 11.55}, {"member": "e⁻ + AlCl2(OEt) → AlCl(OEt)⁺ + Cl + 2 e⁻", "ωB97M-V": 12.18, "PBE0-D3(BJ)": 12.13, "r²SCAN-D4": 12.19, "B2GP-PLYP-D3(BJ)": 12.2, "CCSD(T)": 12.26}, {"member": "e⁻ + InCl2(OEt) → InCl(OEt)⁺ + Cl + 2 e⁻", "note": "In ωB97M-V the form found of InCl(OEt)⁺ lies 0.27 eV above InCl and OEt⁺ (rearranged), so it's at best metastable, and a loose complex of those would be lower.", "ωB97M-V": 11.28, "PBE0-D3(BJ)": 11.19, "r²SCAN-D4": 11.24, "B2GP-PLYP-D3(BJ)": 11.2, "CCSD(T)": 11.28}, {"member": "e⁻ + SiCl2(OEt) → SiCl(OEt)⁺ + Cl + 2 e⁻", "ωB97M-V": 11.58, "PBE0-D3(BJ)": 11.68, "r²SCAN-D4": 11.69, "B2GP-PLYP-D3(BJ)": 11.56, "CCSD(T)": 11.65}, {"member": "e⁻ + GeCl2(OEt) → GeCl(OEt)⁺ + Cl + 2 e⁻", "ωB97M-V": 11.34, "PBE0-D3(BJ)": 11.34, "r²SCAN-D4": 11.36, "B2GP-PLYP-D3(BJ)": 11.29, "CCSD(T)": 11.37}, {"member": "e⁻ + SnCl2(OEt) → SnCl(OEt)⁺ + Cl + 2 e⁻", "ωB97M-V": 10.98, "PBE0-D3(BJ)": 10.93, "r²SCAN-D4": 11.03, "B2GP-PLYP-D3(BJ)": 11.0, "CCSD(T)": 11.1}, {"member": "e⁻ + PCl2(OEt) → PCl(OEt)⁺ + Cl + 2 e⁻", "ωB97M-V": 10.88, "PBE0-D3(BJ)": 10.99, "r²SCAN-D4": 10.96, "B2GP-PLYP-D3(BJ)": 10.8, "CCSD(T)": 10.86}, {"member": "e⁻ + AsCl2(OEt) → AsCl(OEt)⁺ + Cl + 2 e⁻", "ωB97M-V": 11.0, "PBE0-D3(BJ)": 11.05, "r²SCAN-D4": 11.03, "B2GP-PLYP-D3(BJ)": 10.91, "CCSD(T)": 10.97}, {"member": "e⁻ + SbCl2(OEt) → SbCl(OEt)⁺ + Cl + 2 e⁻", "ωB97M-V": 11.08, "PBE0-D3(BJ)": 11.07, "r²SCAN-D4": 11.07, "B2GP-PLYP-D3(BJ)": 10.96, "CCSD(T)": 11.03}], "agreement": {"margin": 0.05, "all methods": {"on_each_member's_sign": {"agree": 17, "disagree": 0}, "on_each_pair's_order": {"agree": 118, "disagree": 6, "too_close_to_tell": 12}}, "PBE0-D3(BJ) against ωB97M-V": {"on_each_member's_sign": {"agree": 17, "disagree": 0}, "on_each_pair's_order": {"agree": 122, "disagree": 2, "too_close_to_tell": 12}, "mean_difference": -0.0353, "mean_absolute_difference_as_percent_of_the_mean_size": 0.6, "mean_absolute_difference_in_changes_between_members_as_percent_of_their_mean_size": 18.8}, "r²SCAN-D4 against ωB97M-V": {"on_each_member's_sign": {"agree": 17, "disagree": 0}, "on_each_pair's_order": {"agree": 124, "disagree": 1, "too_close_to_tell": 11}, "mean_difference": -0.00471, "mean_absolute_difference_as_percent_of_the_mean_size": 0.5, "mean_absolute_difference_in_changes_between_members_as_percent_of_their_mean_size": 17.0}, "B2GP-PLYP-D3(BJ) against ωB97M-V": {"on_each_member's_sign": {"agree": 17, "disagree": 0}, "on_each_pair's_order": {"agree": 123, "disagree": 1, "too_close_to_tell": 12}, "mean_difference": -0.0553, "mean_absolute_difference_as_percent_of_the_mean_size": 0.6, "mean_absolute_difference_in_changes_between_members_as_percent_of_their_mean_size": 13.1}, "CCSD(T) against ωB97M-V": {"on_each_member's_sign": {"agree": 17, "disagree": 0}, "on_each_pair's_order": {"agree": 124, "disagree": 3, "too_close_to_tell": 9}, "mean_difference": 0.0206, "mean_absolute_difference_as_percent_of_the_mean_size": 0.5, "mean_absolute_difference_in_changes_between_members_as_percent_of_their_mean_size": 16.5}}}, {"quantity": "the threshold at 0 K of dissociative attachment, with the electron on what remains, in eV", "methods_and_checks": ["A threshold is the least energy that an electron has to bring for the parts at rest, with no barrier or resonance calculated, and a negative one means that the step gives out energy. Single points in PySCF, in a triple-zeta basis with diffuse functions (quadruple zeta for CCSD(T)), on ωB97X-D3(BJ) structures, with a shared spin–orbit shift and, unless the value is vertical, zero-point energy. A member may never have been made. Each ion has the lowest form that any start reached. Other isomers weren't searched for, and may lie lower. Thresholds of attachment aren't checked against measurements."], "members": [{"member": "e⁻ + ScCl2(OEt) → ScCl(OEt)⁻ + Cl", "note": "In the reference determinant of CCSD(T), ScCl(OEt)⁻ is a mixture of spins (⟨S²⟩ is 0.37, against 0.00 for a pure singlet), which makes CCSD(T) less sure.", "ωB97M-V": 4.23, "PBE0-D3(BJ)": 4.33, "r²SCAN-D4": 4.37, "B2GP-PLYP-D3(BJ)": 4.3, "CCSD(T)": 4.21}, {"member": "e⁻ + YCl2(OEt) → YCl(OEt)⁻ + Cl", "ωB97M-V": 4.25, "PBE0-D3(BJ)": 4.22, "r²SCAN-D4": 4.4, "B2GP-PLYP-D3(BJ)": 4.17, "CCSD(T)": 4.03}, {"member": "e⁻ + LaCl2(OEt) → LaCl(OEt)⁻ + Cl", "ωB97M-V": 4.48, "PBE0-D3(BJ)": 4.41, "r²SCAN-D4": 4.58, "B2GP-PLYP-D3(BJ)": 4.34, "CCSD(T)": 4.16}, {"member": "e⁻ + TiCl2(OEt) → TiCl(OEt)⁻ + Cl", "note": "In the reference determinant of B2GP-PLYP-D3(BJ), TiCl(OEt)⁻ is a mixture of spins (⟨S²⟩ is 0.98, against 0.75 for a pure doublet), which makes B2GP-PLYP-D3(BJ) less sure.", "ωB97M-V": 3.74, "PBE0-D3(BJ)": 4.0, "r²SCAN-D4": 4.19, "B2GP-PLYP-D3(BJ)": 3.98, "CCSD(T)": 3.89}, {"member": "e⁻ + ZrCl2(OEt) → ZrCl(OEt)⁻ + Cl", "ωB97M-V": 4.3, "PBE0-D3(BJ)": 4.46, "r²SCAN-D4": 4.53, "B2GP-PLYP-D3(BJ)": 4.38, "CCSD(T)": 4.24}, {"member": "e⁻ + HfCl2(OEt) → HfCl(OEt)⁻ + Cl", "ωB97M-V": 4.37, "PBE0-D3(BJ)": 4.48, "r²SCAN-D4": 4.67, "B2GP-PLYP-D3(BJ)": 4.42, "CCSD(T)": 4.3}, {"member": "e⁻ + TaCl2(OEt) → TaCl(OEt)⁻ + Cl", "note": "The methods disagree on the spin of TaCl(OEt)⁻: the singlet is lower in r²SCAN-D4, by up to 0.10 eV. The relaxed TaCl(OEt)⁻ is taken as the triplet in every method. In ωB97M-V, TaCl2(OEt) is a mixture of spins (⟨S²⟩ is 0.25, against 0.00 for a pure singlet), and no energy is corrected for that.", "ωB97M-V": 3.88, "PBE0-D3(BJ)": 3.95, "r²SCAN-D4": 4.21, "B2GP-PLYP-D3(BJ)": 3.93, "CCSD(T)": 3.83}, {"member": "e⁻ + MoCl2(OEt) → MoCl(OEt)⁻ + Cl", "ωB97M-V": 2.83, "PBE0-D3(BJ)": 2.77, "r²SCAN-D4": 2.88, "B2GP-PLYP-D3(BJ)": 2.87, "CCSD(T)": 2.71}, {"member": "e⁻ + BCl2(OEt) → BCl(OEt)⁻ (as loosely held pieces) + Cl", "note": "BCl(OEt)⁻ has 1 stretched or broken B–Cl bond (5.91 Å). Without the long bond, its pieces are C2H5BO (Hirshfeld charge -0.20) and Cl (Hirshfeld charge -0.80). So this value isn't comparable with an intact ion's.", "ωB97M-V": 3.96, "PBE0-D3(BJ)": 4.24, "r²SCAN-D4": 4.22, "B2GP-PLYP-D3(BJ)": 4.01, "CCSD(T)": 3.91}, {"member": "e⁻ + AlCl2(OEt) → AlCl(OEt)⁻ + Cl", "ωB97M-V": 3.04, "PBE0-D3(BJ)": 3.03, "r²SCAN-D4": 3.2, "B2GP-PLYP-D3(BJ)": 3.11, "CCSD(T)": 3.05}, {"member": "e⁻ + InCl2(OEt) → InCl(OEt)⁻ + Cl", "ωB97M-V": 0.75, "PBE0-D3(BJ)": 0.76, "r²SCAN-D4": 0.78, "B2GP-PLYP-D3(BJ)": 0.65, "CCSD(T)": 0.69}, {"member": "e⁻ + SiCl2(OEt) → SiCl(OEt)⁻ + Cl", "ωB97M-V": 2.24, "PBE0-D3(BJ)": 2.31, "r²SCAN-D4": 2.41, "B2GP-PLYP-D3(BJ)": 2.29, "CCSD(T)": 2.22}, {"member": "e⁻ + GeCl2(OEt) → GeCl(OEt)⁻ + Cl", "ωB97M-V": 1.02, "PBE0-D3(BJ)": 1.1, "r²SCAN-D4": 1.16, "B2GP-PLYP-D3(BJ)": 1.05, "CCSD(T)": 1.0}, {"member": "e⁻ + SnCl2(OEt) → SnCl(OEt)⁻ + Cl", "ωB97M-V": 0.73, "PBE0-D3(BJ)": 0.79, "r²SCAN-D4": 0.87, "B2GP-PLYP-D3(BJ)": 0.68, "CCSD(T)": 0.67}, {"member": "e⁻ + PCl2(OEt) → PCl(OEt)⁻ + Cl", "ωB97M-V": 2.52, "PBE0-D3(BJ)": 2.57, "r²SCAN-D4": 2.61, "B2GP-PLYP-D3(BJ)": 2.49, "CCSD(T)": 2.42}, {"member": "e⁻ + AsCl2(OEt) → AsCl(OEt)⁻ + Cl", "ωB97M-V": 2.04, "PBE0-D3(BJ)": 2.14, "r²SCAN-D4": 2.19, "B2GP-PLYP-D3(BJ)": 2.07, "CCSD(T)": 2.0}, {"member": "e⁻ + SbCl2(OEt) → SbCl(OEt)⁻ + Cl", "ωB97M-V": 2.01, "PBE0-D3(BJ)": 2.09, "r²SCAN-D4": 2.17, "B2GP-PLYP-D3(BJ)": 2.07, "CCSD(T)": 2.01}], "agreement": {"margin": 0.05, "all methods": {"on_each_member's_sign": {"agree": 17, "disagree": 0}, "on_each_pair's_order": {"agree": 123, "disagree": 3, "too_close_to_tell": 10}}, "PBE0-D3(BJ) against ωB97M-V": {"on_each_member's_sign": {"agree": 17, "disagree": 0}, "on_each_pair's_order": {"agree": 127, "disagree": 1, "too_close_to_tell": 8}, "mean_difference": 0.0741, "mean_absolute_difference_as_percent_of_the_mean_size": 3.2, "mean_absolute_difference_in_changes_between_members_as_percent_of_their_mean_size": 7.1}, "r²SCAN-D4 against ωB97M-V": {"on_each_member's_sign": {"agree": 17, "disagree": 0}, "on_each_pair's_order": {"agree": 127, "disagree": 1, "too_close_to_tell": 8}, "mean_difference": 0.179, "mean_absolute_difference_as_percent_of_the_mean_size": 6.1, "mean_absolute_difference_in_changes_between_members_as_percent_of_their_mean_size": 7.6}, "B2GP-PLYP-D3(BJ) against ωB97M-V": {"on_each_member's_sign": {"agree": 17, "disagree": 0}, "on_each_pair's_order": {"agree": 126, "disagree": 1, "too_close_to_tell": 9}, "mean_difference": 0.0247, "mean_absolute_difference_as_percent_of_the_mean_size": 2.4, "mean_absolute_difference_in_changes_between_members_as_percent_of_their_mean_size": 6.0}, "CCSD(T) against ωB97M-V": {"on_each_member's_sign": {"agree": 17, "disagree": 0}, "on_each_pair's_order": {"agree": 126, "disagree": 3, "too_close_to_tell": 7}, "mean_difference": -0.0618, "mean_absolute_difference_as_percent_of_the_mean_size": 2.7, "mean_absolute_difference_in_changes_between_members_as_percent_of_their_mean_size": 6.6}}}]}